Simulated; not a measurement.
{"formula": "LaNiPdAl", "space_group": "P6_3mc", "property": "electric field gradients and quadrupole couplings", "method": {"name": "r²SCAN", "program": "our DFT code", "known_error": "In our tests on 74 crystals, 83 quadrupole couplings of various elements lay typically 10% from the measured ones, and within 25% four times in five, though small ones can be far off."}, "notes": ["The gradients are for atoms at rest. Vzz is the tensor's principal value of largest size. A coupling is the size of eQVzz/h, for the isotope's tabulated quadrupole moment Q (Stone, IAEA, INDC(NDS)-0833, 2021).", "The gradient at Pd is what is left of large parts that cancel. In our repeats of gradients over 0.3 × 10²¹ V/m² that passed our other checks, our DFT code's and VASP's sizes differed by over a quarter at 3 of 36 sites of Pd and 12 of 55 of Pt.", "The gradient at Ni is less sure than the known error says. In our repeats of gradients over 0.3 × 10²¹ V/m² that passed our other checks, our DFT code's and VASP's sizes differed by over a quarter at 17 of 48 sites of Ni and 12 of 44 of Ir, against 4% of all others."], "caution": "Some of these results are doubtful; see the notes after them.", "structure": {"cell": {"a": 4.297, "c": 9.879}, "sites": [["La", "2b", "1/3", "2/3", 0], ["Ni", "2b", "1/3", "2/3", 0.302], ["Pd", "2b", "1/3", "2/3", 0.6949], ["Al", "2a", 0, 0, 0.2592]], "relaxed_in": "r²SCAN", "starting_structure": "a calculated one from the Open Quantum Materials Database"}, "values": {"sites": {"La": {"Vzz_1e21_V_per_m2": -11.0, "asymmetry": 0.0, "isotope": "139La", "quadrupole_coupling_size_MHz": 55.0, "highest_NQR_line_MHz": 11.8}, "Ni": {"Vzz_1e21_V_per_m2": 3.83, "asymmetry": 0.0, "isotope": "61Ni", "quadrupole_coupling_size_MHz": 15.0, "highest_NQR_line_MHz": 7.49}, "Pd": {"Vzz_1e21_V_per_m2": 11.4, "asymmetry": 0.0, "isotope": "105Pd", "quadrupole_coupling_size_MHz": 183, "highest_NQR_line_MHz": 54.8}, "Al": {"Vzz_1e21_V_per_m2": 3.36, "asymmetry": 0.0, "Vzz_axis": "along c", "isotope": "27Al", "quadrupole_coupling_size_MHz": 11.9, "highest_NQR_line_MHz": 3.57}}}, "ground_state": {"method": "r²SCAN", "program": "our DFT code", "energy_above_hull_meV_per_atom": 85, "magnetic_order": "none"}, "notes_on_the_results": {"notes": ["By Löwdin's projections, Al's p orbital along the axis of Vzz holds 0.71 electrons, and the two across it 0.85 each on average. These counts move charge from anions to cations, so they compare only between sites with like neighbours, and to about 0.03 electron. In our tests an imbalance of under 0.2 electron followed the gradient poorly.", "At La, Ni and Pd, a coarser mesh of k-points may change the gradient by up to a quarter, or by 0.04 × 10²¹ V/m² where it is small."]}, "run_times": {"this_property": ["Our DFT code, r²SCAN single point with electric field gradients (8 atoms, 3,249 k-points): 41 s on 16 vCPUs (Intel Xeon).", "Our DFT code, r²SCAN single point with electric field gradients (8 atoms, 1,575 k-points): 94 s on 4 vCPUs (Intel Xeon).", "Our DFT code, r²SCAN single point (8 atoms, 720 k-points): 45 s on 4 vCPUs (Intel Xeon).", "Together these used 20 vCPU-minutes."]}}